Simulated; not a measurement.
{"material": "amorphous SiO₂/largely crystalline HfO₂ with an oxide layer of W", "family": "dipole layers between amorphous silica and largely crystalline hafnia", "design": {"dopant": "W", "codopant": null, "share": 50}, "added_cations_1e14_per_cm2": {"W": 7.26}, "method": "Learned potentials made this structure. NEP89 quenched the two films, and PET-MAD relaxed them, and then, with every mass set to 25 u, melted the middle of the stack at 5000 K, held it at 3200 K for 4.5 ps, cooled it to 1400 K in 9 ps and then to 100 K, and relaxed it. r²SCAN at 500 eV (PAW, Γ point, dipole correction) then relaxed it for up to 12 steps, towards 0.12 eV/Å. Atoms tagged 0 stayed where the potentials put them, and those tagged 2 moved as one body. The undoped stacks' and crystalline oxides' values were calculated beforehand in the DFT code, with the same PAW files. A threshold shift is the vacuum step of a blank, which is the same stack with a layer of HfO₂, less this stack's.", "check_against_measurements": "This method missed its check: for six elements, differences between mean shifts were 0.32 V off, where 0.25 was allowed and predicting no change gives 0.44. That supports a large change's direction, and not its size. The other quantities are unchecked. No measured shift was compared for W.", "limits": "There is no silicon channel, gate metal or fixed charge, and the layer was put at the interface by hand. The potentials have no explicit long-range electrostatics. PET-MAD's energies favour large dipoles more than r²SCAN's do, so it probably exaggerates differences between layers. The slab's free faces can set its gap. The melt's height is fixed by an assumed volume for each oxide, which the added thickness mostly repeats.", "note": "This is one small glass. Its step scatters from glass to glass by 0.6 to 1.2 V, depending on the layer, so only the mean of many is a prediction. A state's shares are as the DFT code divides it among the atoms, and another division would give other shares.", "zero_of_the_shifts": "The blank only adds HfO₂ to HfO₂, which should shift nothing, yet its vacuum step lies 0.26 ± 0.05 V from that of the stack with no layer, for an unknown cause. So the zero of these shifts is unsure by about that much, and those from the blank were mostly more negative than the measured ones. This layer's mean shift is negative from the blank and positive from the stack with no layer, so the calculation doesn't show which way it moves a threshold.", "threshold_shift_of_all_cells_V": {"mean": -0.239, "standard_error": 0.08, "cells": 127, "mean_from_the_stack_with_no_layer": 0.022}, "r2SCAN": {"vacuum_step_hafnia_less_silica_eV": -1.377, "slab_gap_eV": 2.496, "highest_filled_state_shares": {"O": 0.97, "Si": 0.0, "Hf": 0.0, "W": 0.02}, "lowest_empty_state_shares": {"O": 0.39, "Si": 0.0, "Hf": 0.06, "W": 0.54}, "threshold_shift_V": 0.923, "largest_force_left_eV_per_angstrom": 0.072, "dopants": {"W": {"effective_coordination_number": 4.64, "oxygen_bond_angstrom": 1.85, "share_of_its_oxygens_on_Si": 0.14, "share_of_its_oxygens_on_Hf": 0.54}}, "Si_O_Si_bridges": 45, "oxygens_on_one_Si": 6, "O_O_bonds": 0}, "structure_from_the_learned_potentials": {"cell_angstrom": [10.5, 10.5, 31.0], "elements": "O O Si Si Si O O O Si O O Si O O Si O Si O Si Si O O O O O Si O Si O O O O Si O Si Si O O Si O O O O Si O O O O O O Si O O Si O O O O O O Si O Si O Si Si O O O Si Si O O O O O O O Hf O O Hf O Hf O Hf Hf O Hf O Hf Hf O O Hf O O O Hf O O O O O O Hf O O Hf O O Hf O O Hf O Hf O Hf O Hf Hf Hf O Hf O Hf O O O Hf O O O O O O O O O Hf O O Hf O O O W O O O O O W O O O W W O O O O O W O O O O W O O W W O O", "tags": "11100011100110011011101000011110000000100010011110101111001111101011100022111121112122111221121122212221122111211111211112212211121212112211111211111111111111111111111111111111", "positions_angstrom": [[4.238, 9.002, 10.366], [10.5, 10.471, 13.008], [1.116, 6.391, 11.05], [5.177, 0.056, 6.934], [10.236, 8.836, 7.319], [8.065, 0.122, 8.633], [3.366, 3.436, 12.246], [1.55, 0.274, 10.728], [6.277, 0.808, 12.72], [1.141, 4.42, 7.713], [4.697, 5.555, 5.753], [1.861, 3.386, 11.593], [9.576, 0.76, 10.687], [2.021, 5.082, 5.348], [1.091, 3.98, 6.147], [2.527, 7.186, 11.378], [4.099, 7.547, 11.059], [6.965, 6.523, 6.896], [9.059, 10.017, 9.766], [4.784, 4.972, 9.499], [1.094, 6.342, 9.427], [5.476, 10.496, 8.496], [8.265, 6.736, 9.338], [4.266, 1.364, 6.534], [8.49, 2.088, 6.904], [3.159, 6.142, 5.879], [2.283, 10.496, 5.563], [4.989, 10.412, 10.052], [1.237, 4.878, 11.645], [1.873, 2.752, 10.083], [4.839, 6.501, 10.035], [9.384, 10.019, 6.524], [2.674, 8.983, 6.077], [4.204, 9.258, 6.654], [2.622, 1.268, 6.547], [8.585, 3.684, 6.56], [8.774, 4.814, 7.74], [2.877, 6.382, 7.466], [2.366, 1.259, 9.708], [6.706, 0.15, 6.327], [2.934, 7.616, 5.195], [1.292, 8.655, 6.908], [9.424, 1.512, 15.104], [8.154, 0.487, 7.055], [1.854, 2.555, 5.968], [8.414, 8.902, 10.752], [3.203, 4.695, 9.355], [7.738, 0.632, 13.392], [5.361, 3.897, 10.536], [9.471, 7.399, 7.127], [4.993, 3.634, 12.092], [7.084, 4.106, 5.969], [7.475, 6.606, 11.782], [0.361, 0.864, 11.691], [6.102, 0.163, 11.216], [5.012, 7.469, 12.408], [10.009, 3.853, 5.714], [5.543, 4.683, 8.117], [5.17, 0.184, 13.75], [10.136, 6.984, 11.382], [8.605, 7.283, 10.837], [5.531, 4.954, 12.878], [4.652, 10.185, 15.17], [2.164, 1.002, 8.106], [6.221, 6.43, 12.795], [2.068, 5.464, 8.529], [0.842, 2.307, 12.305], [3.912, 1.119, 10.137], [5.815, 2.361, 12.6], [8.352, 6.4, 7.759], [6.032, 5.204, 6.643], [10.206, 9.215, 8.9], [9.35, 3.3, 24.161], [1.845, 10.161, 23.542], [10.166, 1.782, 22.438], [9.772, 8.479, 18.659], [8.412, 2.819, 20.251], [10.475, 8.617, 21.627], [3.287, 8.561, 23.99], [6.736, 7.34, 16.966], [7.592, 4.584, 22.02], [8.77, 8.633, 20.353], [9.929, 8.644, 25.805], [5.774, 3.663, 22.786], [1.875, 1.566, 25.467], [3.056, 1.524, 23.804], [0.623, 9.608, 17.876], [4.977, 5.67, 22.939], [5.96, 6.596, 18.564], [4.104, 3.343, 23.956], [8.662, 1.382, 23.956], [0.567, 0.098, 21.642], [9.27, 0.156, 20.545], [6.786, 4.717, 24.701], [5.916, 10.426, 22.879], [10.458, 9.724, 15.719], [9.741, 6.994, 23.919], [7.188, 7.707, 25.732], [5.912, 6.581, 24.78], [1.554, 9.708, 19.788], [9.856, 10.136, 23.665], [1.48, 3.516, 23.667], [1.956, 8.612, 25.62], [6.943, 1.99, 23.114], [3.316, 6.36, 15.55], [0.602, 6.887, 25.38], [1.699, 6.776, 23.682], [2.278, 1.645, 21.848], [6.067, 7.517, 21.792], [2.261, 5.011, 21.938], [1.868, 4.992, 25.69], [3.888, 2.018, 20.389], [2.033, 6.835, 20.08], [8.745, 8.54, 13.817], [5.44, 10.354, 18.382], [5.081, 9.28, 21.286], [8.695, 5.204, 23.921], [6.606, 2.726, 15.327], [0.84, 3.284, 21.662], [0.544, 1.843, 20.068], [0.808, 6.794, 21.732], [2.999, 5.137, 23.981], [0.487, 3.349, 25.361], [4.736, 6.744, 20.425], [8.358, 8.504, 24.327], [9.871, 1.384, 25.649], [3.346, 8.672, 20.174], [10.104, 4.905, 22.287], [7.814, 9.598, 15.792], [7.355, 10.297, 24.325], [3.38, 5.27, 20.276], [9.892, 5.175, 25.702], [7.18, 0.006, 19.359], [5.372, 8.352, 23.543], [7.396, 6.836, 23.298], [4.789, 1.524, 22.12], [3.917, 6.728, 25.042], [4.283, 10.485, 24.228], [4.769, 8.543, 15.277], [7.536, 9.06, 22.125], [3.212, 4.836, 16.717], [4.806, 3.834, 20.944], [4.052, 5.56, 18.321], [0.663, 10.234, 25.255], [7.326, 1.981, 17.812], [9.675, 2.836, 18.013], [2.781, 8.249, 22.064], [8.387, 2.966, 14.647], [9.351, 6.596, 20.738], [3.028, 10.158, 15.355], [1.951, 8.295, 17.054], [3.863, 0.158, 19.583], [7.572, 5.262, 19.333], [2.836, 8.203, 15.444], [1.812, 8.057, 14.104], [9.246, 7.076, 15.992], [9.533, 0.409, 17.946], [0.884, 2.768, 18.431], [5.829, 2.854, 17.004], [2.479, 3.408, 19.726], [4.766, 8.466, 18.509], [5.011, 2.085, 18.612], [0.011, 4.33, 19.956], [1.488, 4.189, 17.368], [7.794, 7.775, 15.479], [5.305, 0.458, 16.468], [6.147, 4.51, 17.412], [1.484, 1.302, 17.661], [4.126, 3.149, 16.287], [9.319, 10.168, 14.419], [6.812, 6.714, 14.28], [7.032, 7.647, 19.94], [8.757, 4.768, 20.548], [8.556, 1.332, 19.094], [8.529, 3.483, 13.023], [9.0, 4.248, 15.592]]}, "structure_after_r2SCAN": {"cell_angstrom": [10.5, 10.5, 31.0], "elements": "O O Si Si Si O O O Si O O Si O O Si O Si O Si Si O O O O O Si O Si O O O O Si O Si Si O O Si O O O O Si O O O O O O Si O O Si O O O O O O Si O Si O Si Si O O O Si Si O O O O O O O Hf O O Hf O Hf O Hf Hf O Hf O Hf Hf O O Hf O O O Hf O O O O O O Hf O O Hf O O Hf O O Hf O Hf O Hf O Hf Hf Hf O Hf O Hf O O O Hf O O O O O O O O O Hf O O Hf O O O W O O O O O W O O O W W O O O O O W O O O O W O O W W O O", "tags": "11100011100110011011101000011110000000100010011110101111001111101011100022111121112122111221121122212221122111211111211112212211121212112211111211111111111111111111111111111111", "positions_angstrom": [[4.165, 9.048, 10.34], [10.384, 10.536, 12.969], [1.072, 6.431, 11.025], [5.177, 0.056, 6.934], [10.236, 8.836, 7.319], [8.065, 0.122, 8.633], [3.29, 3.514, 12.227], [1.547, 0.316, 10.755], [6.13, 0.824, 12.646], [1.141, 4.42, 7.713], [4.697, 5.555, 5.753], [1.796, 3.433, 11.559], [9.572, 0.792, 10.635], [2.021, 5.082, 5.348], [1.091, 3.98, 6.147], [2.485, 7.219, 11.364], [4.048, 7.584, 11.011], [6.965, 6.523, 6.896], [9.058, 10.022, 9.752], [4.768, 5.002, 9.48], [1.085, 6.356, 9.408], [5.476, 10.496, 8.496], [8.237, 6.748, 9.333], [4.266, 1.364, 6.534], [8.49, 2.088, 6.904], [3.159, 6.142, 5.879], [2.283, 10.496, 5.563], [4.94, 10.441, 10.018], [1.171, 4.919, 11.626], [1.82, 2.777, 10.061], [4.79, 6.544, 9.983], [9.384, 10.019, 6.524], [2.674, 8.983, 6.077], [4.204, 9.258, 6.654], [2.622, 1.268, 6.547], [8.585, 3.684, 6.56], [8.774, 4.814, 7.74], [2.877, 6.382, 7.466], [2.34, 1.289, 9.701], [6.706, 0.15, 6.327], [2.934, 7.616, 5.195], [1.292, 8.655, 6.908], [9.281, 1.68, 14.935], [8.154, 0.487, 7.055], [1.854, 2.555, 5.968], [8.391, 8.924, 10.743], [3.189, 4.694, 9.37], [7.591, 0.695, 13.323], [5.343, 3.95, 10.545], [9.471, 7.399, 7.127], [4.916, 3.685, 12.079], [7.084, 4.106, 5.969], [7.431, 6.624, 11.766], [0.325, 0.914, 11.665], [6.077, 0.201, 11.144], [4.961, 7.501, 12.353], [10.009, 3.853, 5.714], [5.543, 4.683, 8.117], [5.034, 0.083, 13.587], [10.095, 7.014, 11.364], [8.565, 7.303, 10.824], [5.476, 4.987, 12.884], [4.32, 10.195, 14.955], [2.164, 1.002, 8.106], [6.159, 6.467, 12.757], [2.068, 5.464, 8.529], [0.782, 2.361, 12.287], [3.89, 1.169, 10.118], [5.645, 2.365, 12.602], [8.352, 6.4, 7.759], [6.032, 5.204, 6.643], [10.206, 9.215, 8.9], [8.739, 3.408, 23.915], [1.233, 10.269, 23.296], [9.61, 1.89, 22.237], [9.29, 8.626, 18.53], [7.798, 2.966, 20.046], [9.905, 8.711, 21.411], [2.676, 8.669, 23.744], [6.47, 7.464, 16.869], [6.964, 4.719, 21.773], [8.153, 8.757, 20.14], [9.318, 8.753, 25.559], [5.151, 3.758, 22.518], [1.264, 1.674, 25.221], [2.445, 1.632, 23.558], [0.134, 9.765, 17.762], [4.378, 5.785, 22.69], [5.393, 6.777, 18.317], [3.493, 3.451, 23.71], [8.051, 1.49, 23.71], [0.01, 0.177, 21.469], [8.698, 0.261, 20.443], [6.175, 4.825, 24.455], [5.314, 10.525, 22.639], [10.201, 9.891, 15.663], [9.13, 7.103, 23.673], [6.577, 7.816, 25.486], [5.301, 6.689, 24.534], [1.042, 9.907, 19.673], [9.244, 10.244, 23.419], [0.869, 3.625, 23.421], [1.345, 8.72, 25.374], [6.339, 2.1, 22.847], [2.841, 6.513, 15.385], [-0.01, 6.995, 25.134], [1.087, 6.884, 23.436], [1.663, 1.76, 21.582], [5.448, 7.586, 21.568], [1.665, 5.129, 21.672], [1.256, 5.1, 25.444], [3.268, 2.13, 20.128], [1.438, 6.958, 19.806], [8.595, 8.633, 13.761], [5.028, 10.563, 18.193], [4.523, 9.382, 21.043], [8.084, 5.312, 23.675], [6.419, 2.806, 15.246], [0.225, 3.391, 21.402], [-0.268, 1.977, 19.766], [0.221, 6.895, 21.459], [2.388, 5.245, 23.735], [-0.124, 3.457, 25.115], [4.108, 6.858, 20.16], [7.746, 8.612, 24.081], [9.26, 1.492, 25.402], [2.84, 8.812, 19.924], [9.491, 4.991, 22.038], [7.583, 9.724, 15.686], [6.744, 10.406, 24.078], [2.748, 5.386, 19.968], [9.28, 5.283, 25.456], [6.757, -0.052, 19.225], [4.761, 8.46, 23.297], [6.786, 6.939, 23.065], [4.174, 1.626, 21.861], [3.306, 6.836, 24.796], [3.672, 10.593, 23.982], [4.347, 8.578, 15.212], [6.937, 9.139, 21.931], [2.717, 4.899, 16.393], [4.16, 3.95, 20.699], [3.513, 5.599, 18.031], [0.052, 10.342, 25.008], [6.699, 1.859, 17.741], [9.027, 2.961, 17.714], [2.23, 8.356, 21.81], [8.181, 3.083, 14.495], [8.757, 6.713, 20.508], [2.678, 10.241, 14.906], [1.626, 8.564, 16.98], [3.384, 0.276, 19.335], [6.966, 5.39, 19.104], [2.363, 8.368, 15.304], [1.253, 8.124, 14.046], [9.068, 7.252, 16.013], [9.02, 0.52, 17.778], [0.236, 2.971, 18.156], [5.382, 2.935, 16.771], [1.792, 3.489, 19.523], [4.351, 8.641, 18.273], [4.404, 2.275, 18.353], [-0.601, 4.471, 19.684], [0.984, 4.321, 17.109], [7.606, 7.9, 15.455], [4.854, 0.56, 16.242], [5.707, 4.579, 17.183], [0.936, 1.495, 17.499], [3.756, 3.275, 15.917], [9.111, 10.283, 14.301], [6.698, 6.797, 14.247], [6.444, 7.711, 19.762], [8.143, 4.904, 20.309], [8.106, 1.418, 18.986], [8.282, 3.49, 12.834], [8.812, 4.44, 15.314]]}, "run_times": ["melt and quench of 2 cells with the learned potential PET-MAD, 64 runs (176 atoms): 2,266 to 5,828 s each on 4 vCPUs (AMD EPYC, Intel Xeon).", "r²SCAN relaxation, 126 runs (176 atoms): 113 to 816 s each on 16 vCPUs (AMD EPYC, Intel Xeon).", "HSE06 single point, 4 runs (176 atoms): 574 to 992 s each on 16 vCPUs (AMD EPYC, Intel Xeon).", "r²SCAN relaxation (176 atoms): 554 s on 16 vCPUs (AMD EPYC)."]}